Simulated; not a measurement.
{"formula": "Bi2Cu2O2SeS", "space_group": "P4mm", "property": "refractive index and optical absorption", "method": {"name": "r²SCAN by independent particles, moved to HSE06's gap, without excitons, local fields, phonons or spin–orbit coupling", "program": "dft", "known_error": "In our tests on 54 crystals with direct gaps over 1.2 eV, it missed the refractive index measured below the gap by 3% on average, while Abbe numbers were about a quarter too high, and absorption near the edge was often only half the measured."}, "notes": ["If p, d or f levels of Bi form a band edge, spin–orbit coupling mixes them, which can shrink the spread between polarisations.", "The onsets share the error of HSE06's gap. In our tests on 56 compounds of Tl, Pb or Bi, HSE06 without spin–orbit coupling missed the measured gap by 0.5 eV on average, and was usually too wide.", "The remaining notes are on the crystal's structure and ground state.", "The ground state's two gaps alone don't show whether spin–orbit coupling has inverted the bands.", "r²SCAN puts Cu's and Ag's filled d levels too high, so such a compound's gap is typically 0.6 to 1.1 eV too narrow, and can close.", "With spin–orbit coupling a gap in r²SCAN is usually too narrow, unless the bands are inverted, so it needn't be nearer the real one than the gap without."], "caution": "Some of these results are doubtful; see the notes after them.", "structure": {"cell": {"a": 3.891, "c": 8.831}, "sites": [["Bi", "1a", 0, 0, 0], ["Bi", "1b", 0.5, 0.5, 0.2859], ["Cu", "2c", 0.5, 0, 0.6604], ["O", "2c", 0.5, 0, 0.1394], ["Se", "1a", 0, 0, 0.4735], ["S", "1b", 0.5, 0.5, 0.8097]], "relaxed_in": "r²SCAN", "starting_structure": "a calculated one from the Open Quantum Materials Database"}, "values": {"refractive_index_at_long_wavelengths": 3.21, "electronic_permittivity": 10.3, "refractive_index_at_589_nm": 3.77, "refractive_index_at_589_nm_by_polarisation": {"across c": 3.78, "along c": 3.76}, "birefringence_at_long_wavelengths": 0.151, "birefringence_at_589_nm": 0.011, "abbe_number": null, "onset_of_direct_absorption_at_1_per_μm_eV": 1.42, "onset_above_band_gap_eV": 0.17, "onset_of_direct_absorption_at_10_per_μm_eV": 2.31, "direct_absorption_at_589_nm_per_μm": 4.9, "efficiency_of_an_ideal_solar_cell_0.5_μm_thick_by_direct_absorption_percent": 27.6}, "ground_state": {"method": "r²SCAN", "program": "dft", "energy_above_hull_meV_per_atom": 0, "magnetic_order": "none"}, "notes_on_the_results": {"notes": ["Every transition is moved up by 0.60 eV, which makes the least direct gap 1.37 eV, as in HSE06. The band gap in HSE06 is 1.26 eV, and without phonons nothing is absorbed between the two.", "The transition across r²SCAN's least direct gap, at Z, is allowed: its Kane energy 2|p|²/m is 1.09 eV, as a mean over polarisations (1.6 across c and 0.00 along c). That is summed over the 2 transitions within about 0.03 eV of the lowest.", "Some polarisation reaches 1 per μm at 1.40 eV, and at 1.87 eV all of them do, a spread of 0.47 eV. By axis, it is first reached at 1.40 eV across c and 1.87 eV along c.", "Up to 8 eV, the mean ε₂, smoothed, has peaks of 11 at 2.7 eV, 10 at 4.3 eV and 11 at 6.7 eV.", "Light of 589 nm lies above the direct gap, so the index there is the real part of a complex one, which we haven't tested and which can change fast with the wavelength. The mean index rises by 0.6665 from 656 to 486 nm, for an Abbe number of 4.2, which doesn't count, since the crystal absorbs at or near those wavelengths.", "Sunlight (AM1.5G) offers 37.3 mA/cm² above the band gap of 1.26 eV, of which a film 500 nm thick on a mirror, with no reflection at its front, absorbs 31.3 by direct transitions. With only the radiative loss of a perfect absorber with that gap, a film's efficiency would be 27.6%.", "Spin–orbit coupling, which is left out, narrows the least direct gap by 0.46 eV, and may move the onsets by as much. The absorption at 589 nm could then be much stronger. A solar cell's efficiency could be far from this one."]}, "run_times": {"this_property": ["HSE06 single point with band energies (8 atoms, 147 k-points, bands at 8 k-points): 34 s on 16 vCPUs (AMD EPYC).", "r²SCAN single point with independent-particle optics, 2 runs (8 atoms, 256 k-points): 22 s (1 k-point for the optics, 12 empty bands) and 2.7 min (28 empty bands) on 4 vCPUs (AMD EPYC).", "Together these used 21 vCPU-minutes."]}}